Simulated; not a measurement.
{"subject": "Segregation of C as an interstitial to the (011) twin boundary of NiSi (MnP type)", "series": ["Guests as interstitials at the (011) twin boundary of NiSi (MnP type), in which the guest changes", "C as an interstitial at the grain boundaries of NiSi (MnP type), in which the boundary changes"], "method": "Plane-wave PAW r²SCAN, at a cutoff of 480 eV, with no spin–orbit coupling, zero-point energy or entropy. The periodic cell has 160 sites and one guest for every 0.66 nm² of the boundary, 8.3 Å from its images. Its size is fixed, and its second boundary, whose atoms are held, is 14.4 Å away. The learned potential PET-MAD proposed forms at the boundary from 59 starts. r²SCAN relaxed 6 of those forms, mostly the likeliest to be lowest. The perfect crystal, in a cell of 96 sites, was searched likewise. Throughout, the perfect crystal included, the guest is an added atom. It may prefer another sort of site, which isn't compared here. A guest beside a vacancy wasn't tried, and a large one may lie lower there. Relaxations ran to 0.015 eV/Å, looser than the program's default, on 6 k-points with a Gaussian smearing of 0.25 eV. Each energy is a single point on 31 k-points, at a smearing of 0.15 eV, with a search for lower electronic states, extrapolated to no smearing. In those the program solves a few k-points and interpolates to the rest, which isn't its default, and the search's trials take a coarser mesh. The other cells' meshes are about as dense. The other methods are such single points on r²SCAN's lowest structures, scaled to their own volume of NiSi: PBEsol (390 eV, lengths × 0.9978) and RPBE (390 eV, lengths × 1.0162). Neighbours are an element's atoms up to 1.25 times as far as its nearest. A segregation energy is a form's energy less that of the guest's lowest form in the perfect crystal, so a negative one means that the boundary binds it. Whether the guest would dissolve or precipitate isn't tested.", "known_errors": "In our tests on 6 cases in conducting compounds, twice the area moved the lowest segregation energy by 0.03 eV on average (3% of the mean size, and at most 0.05 eV), and the change in the work of separation by 0.02 eV on average (2% of the mean size, and at most 0.03 eV). Harder searches on other potentials found a form over 0.05 eV lower, in the bulk or at the boundary, in 1 of 20 random cases, and on the faces in 1 of 20. The wider cells were of NiAl, RuAl and TiN, the searches were in those, ZrN and TaN, and neither had a silicide or an antisite. An added guest in a conducting compound has many forms. ", "lab_check": "Too few measurements could be compared to pass or fail our segregation energies in conducting compounds. Against the only one, a loosely measured free energy in NiAl, r²SCAN bound the guest too strongly, by 438% of the measured size.", "clean_boundary": {"method": "r²SCAN", "crystal": "MnP type", "disorientation_deg": 62.13, "energy_J_m2": 0.279, "excess_volume_A": 0.04, "work_of_separation_J_m2": 3.16, "roomiest_hole_radius_A": 1.95, "roomiest_hole_radius_in_the_bulk_A": 1.93, "repeat_in_coincidence_cells": 1, "found_by": "A search of 854 trials on interatomic potentials, ranked by the learned PET-MAD, varied the grains' slide, the boundary's number of atoms and its repeat, at the crystal's composition. r²SCAN relaxed the lowest candidates, and this is the lowest of those that ended soundly, or the simplest that ties with it."}, "in_the_perfect_crystal": [{"form": "interstitial", "r²SCAN": {"nearest_site_of_the_clean_cell_A": 1.54, "guest_to_neighbours_A": {"Si": [1.81, 1.9], "Ni": [1.9, 1.93, 1.99]}, "guest_Voronoi_volume_A3": 8.2, "largest_move_of_the_host_A": 0.4, "guest_Bader_charge_e": -2.1}}, {"form": "near a site of Ni, whose atom it has pushed into a hole", "r²SCAN": {"site_without_the_guest": {"neighbours": "6 Si at a mean 2.34 Å and 4 Ni at a mean 2.67 Å", "Voronoi_volume_A3": 11.5}, "guest_off_that_site_A": 0.79, "guest_to_neighbours_A": {"Si": [1.91, 1.91, 2.12, 2.17], "Ni": [2.02, 2.05]}, "guest_Voronoi_volume_A3": 9.1, "largest_move_of_the_host_but_for_the_pushed_atom_A": 0.27, "guest_Bader_charge_e": -2.26, "above_the_lowest_eV": 0.18}}], "at_the_boundary": [{"form": "interstitial, 1.2 Å from the plane", "such_places_per_nm2": 12.05, "r²SCAN": {"nearest_site_of_the_clean_cell_A": 1.5, "guest_to_neighbours_A": {"Si": [1.83, 2.0, 2.05], "Ni": [1.93, 1.93, 1.99]}, "guest_Voronoi_volume_A3": 8.2, "largest_move_of_the_host_A": 0.44, "guest_Bader_charge_e": -2.15, "segregation_energy_eV": -0.66}}, {"form": "interstitial, 1.5 Å from the plane", "such_places_per_nm2": 12.05, "r²SCAN": {"nearest_site_of_the_clean_cell_A": 1.55, "guest_to_neighbours_A": {"Si": [1.85, 1.93, 2.05], "Ni": [1.97, 1.98, 2.06]}, "guest_Voronoi_volume_A3": 8.6, "largest_move_of_the_host_A": 0.47, "guest_Bader_charge_e": -2.19, "segregation_energy_eV": -0.55}}, {"form": "near a site of Ni, whose atom it has pushed into a hole, 3.0 Å from the plane", "such_places_per_nm2": 12.05, "r²SCAN": {"site_without_the_guest": {"neighbours": "6 Si at a mean 2.33 Å and 5 Ni at a mean 2.80 Å", "Voronoi_volume_A3": 11.6}, "guest_off_that_site_A": 0.75, "guest_to_neighbours_A": {"Si": [1.93, 1.94, 2.06, 2.16], "Ni": [2.05, 2.1]}, "guest_Voronoi_volume_A3": 9.3, "largest_move_of_the_host_but_for_the_pushed_atom_A": 0.33, "guest_Bader_charge_e": -2.3, "segregation_energy_eV": -0.21}}, {"form": "interstitial, 2.0 Å from the plane", "such_places_per_nm2": 12.05, "r²SCAN": {"nearest_site_of_the_clean_cell_A": 1.01, "guest_to_neighbours_A": {"Si": [1.81, 1.89, 1.98], "Ni": [2.02, 2.11, 2.13]}, "guest_Voronoi_volume_A3": 8.7, "largest_move_of_the_host_A": 0.83, "guest_Bader_charge_e": -2.28, "segregation_energy_eV": -0.01}}, {"form": "near a site of Ni, whose atom it has pushed into a hole, 2.9 Å from the plane", "such_places_per_nm2": 12.05, "r²SCAN": {"site_without_the_guest": {"neighbours": "6 Si at a mean 2.33 Å and 4 Ni at a mean 2.68 Å", "Voronoi_volume_A3": 11.5}, "guest_off_that_site_A": 0.82, "guest_to_neighbours_A": {"Si": [1.89, 1.9, 1.97], "Ni": [1.98, 2.08]}, "guest_Voronoi_volume_A3": 9.7, "largest_move_of_the_host_but_for_the_pushed_atom_A": 0.36, "guest_Bader_charge_e": -2.28, "segregation_energy_eV": 0.03}}, {"form": "near a site of Ni, whose atom it has pushed into a hole, on the plane", "such_places_per_nm2": 6.02, "r²SCAN": {"site_without_the_guest": {"neighbours": "6 Si at a mean 2.30 Å and 5 Ni at a mean 2.80 Å", "Voronoi_volume_A3": 11.2}, "guest_off_that_site_A": 0.74, "guest_to_neighbours_A": {"Si": [1.91, 1.91, 2.04], "Ni": [1.98, 2.08]}, "guest_Voronoi_volume_A3": 9.3, "largest_move_of_the_host_but_for_the_pushed_atom_A": 0.46, "guest_Bader_charge_e": -2.19, "segregation_energy_eV": 0.35}}], "lowest_form": {"segregation_energy_eV": {"r²SCAN": -0.66, "PBEsol": -0.66, "RPBE": -0.59}, "agreement": "The methods agree on the sign. In r²SCAN, PBEsol and RPBE the boundary binds the guest. They span 0.07 eV, or 11% of the largest."}, "cohesion": {"method": "The cell is parted at the weakest cut that was found for the clean boundary (others may be as weak) by 13 Å of vacuum, with a dipole correction, and relaxed. The change in the work of separation is the guest's energy on the faces less that in its lowest form at the boundary (Rice and Wang's measure), so a positive one strengthens it and a negative one embrittles it. This is ideal brittle parting, with no plasticity, and it matters only as far as the guest gathers there. r²SCAN relaxed 3 of the potential's forms on the faces.", "lab_check": "Too few measurements could be compared to pass or fail our changes to cohesion in conducting compounds. r²SCAN had the right sign for 0 of 2 guests that mechanical tests find to strengthen NiAl's boundaries, or for 2 of 2 with the guest left where the cut finds it. No other compound was checked.", "with_the_guest_in_its_lowest_form_on_or_just_under_either_face": {"form": "added, 0.7 Å beyond the outermost plane of a face that ends in Si", "r²SCAN": {"guest_to_neighbours_A": {"Si": [1.77, 1.77], "Ni": [2.05, 2.11]}, "largest_move_of_the_host_A": 0.16, "guest_Bader_charge_e": -2.08, "change_in_work_function_eV": 0.08, "segregation_energy_eV": -1.84}, "change_in_work_of_separation_eV_per_guest": {"r²SCAN": -1.18, "PBEsol": -1.05, "RPBE": -1.08}, "at_this_coverage": {"r²SCAN": {"J_m2": -0.28, "percent_of_the_clean_work": -9.0}}, "agreement": "The methods agree on the sign. In r²SCAN, PBEsol and RPBE it lowers the work of separation of the boundary. They span 0.13 eV, or 11% of the largest."}, "with_the_guest_left_where_that_cut_finds_it": "the same form"}, "structure": {"about": "The lowest form at the boundary, relaxed in r²SCAN, in Å, from the guest outwards. The boundary is normal to z.", "cell": [[5.111, 6.496, 0.0], [-5.111, 6.496, 0.0], [0.0, 0.0, 28.746]], "atoms": "C 0.00 0.00 0.00; Si -1.82 0.08 0.19; Ni 0.02 1.42 1.31; Ni -0.12 -0.18 -1.92; Ni 0.00 -1.29 1.52; Si 1.33 -1.35 -0.64; Si 0.94 1.64 -0.77; Si 1.74 0.09 2.26; Ni 2.52 0.41 -1.92; Si -0.87 -3.15 0.28; Ni -2.67 0.41 -1.93; Ni 2.55 -1.89 1.20; Ni -2.56 -1.87 1.20; Ni 0.02 -2.83 -1.87; Si 3.39 0.08 0.23; Si -1.02 1.77 -2.73; Ni -2.56 1.99 1.20; Si -0.89 3.33 0.28; Ni 2.58 2.00 1.25; Si -1.73 -1.58 -2.69; Si -0.97 1.80 3.24; Si -1.62 -1.45 3.22; Si 0.93 0.15 -3.78; Si -3.58 -1.48 -0.77; Ni 0.06 -0.14 3.94; Si 0.91 -3.23 2.21; Ni 0.00 3.60 -1.84; Si -3.45 0.08 2.18; Si 0.89 3.35 2.20; Ni 2.56 3.09 -1.47; Ni -2.52 3.16 -1.43; Si 3.47 -1.52 -2.65; Ni -0.06 -1.84 -4.40; Si 0.94 -4.69 -0.79; Si 3.56 -1.48 3.18; Ni -2.53 0.43 4.30; Si 1.63 -3.14 -3.57; Ni 2.61 0.41 4.35; Ni -0.04 -2.83 4.30; Si 1.61 3.33 -3.60; Ni 0.02 2.02 -4.81; Ni -0.01 -5.14 1.19; Ni -2.57 1.41 -4.43; Ni 2.61 1.43 -4.45; Ni -0.01 5.25 1.21; Si 0.93 1.73 5.08; Si -0.96 -4.75 -2.66; Ni 2.52 -1.26 -4.76; Si 1.63 -1.52 5.08; Si -4.25 0.10 -3.62; Ni -2.64 -1.27 -4.77; Ni 2.50 3.11 3.95; Si -0.96 0.05 -5.54; Ni -2.61 3.11 3.95; Ni -0.03 3.67 4.33; Si -1.00 -4.72 3.18; Si -0.92 0.10 6.03; Si -3.49 -1.50 5.09; Ni -0.07 4.64 -4.42; Ni 0.02 -4.50 -4.74; Ni -0.09 6.36 -1.50; Si -1.65 -3.19 -5.53; Si -1.68 3.29 -5.54; Si 0.89 -1.57 -6.48; Si 1.63 1.68 -6.52; Si 4.19 0.04 -5.53; Si -1.65 -3.15 6.03; Si 0.91 -4.76 5.07; Ni 0.03 -1.85 6.82; Si -1.65 3.35 6.04; Si 4.21 0.10 6.04; Ni 2.52 1.40 6.83; Ni -0.04 1.99 7.16; Ni -2.60 1.40 6.82; Ni 0.05 6.36 3.94; Si -3.50 1.67 -6.50; Ni 0.01 0.31 -7.61; Ni -2.52 -1.26 7.17; Ni 2.59 -1.26 7.16; Ni -2.54 -0.28 -7.28; Ni 2.58 -0.28 -7.27; Ni -0.07 2.97 -7.28; Si 0.90 0.04 7.93; Ni -0.06 -3.52 -7.27; Si 0.89 4.91 -6.50; Ni 0.04 4.65 6.83; Ni -0.04 -4.50 7.16; Ni 2.49 -2.94 -7.61; Ni -2.61 -2.93 -7.61; Si -0.92 -1.64 -8.40; Si 1.63 -3.20 7.93; Si -1.67 1.61 -8.40; Si 1.64 3.29 7.93; Si -4.20 0.04 7.93; Si -0.92 -1.58 8.90; Si -1.65 1.67 8.90; Si 3.45 1.61 -8.40; Si 1.61 -0.04 -9.35; Si 3.47 1.67 8.90; Si -0.93 4.85 -8.40; Ni 0.02 -6.19 -7.61; Si 0.91 3.21 -9.35; Si 0.91 -3.29 -9.35; Ni 2.51 -0.28 9.66; Si -3.51 -0.04 -9.35; Ni -0.05 0.31 10.00; Ni -2.60 -0.28 9.67; Ni 0.03 2.97 9.66; Ni -0.06 1.28 -10.11; Si -0.92 4.91 8.90; Ni 0.03 -3.53 9.67; Ni 0.04 -1.42 -10.51; Ni -2.53 -1.96 -10.11; Ni 2.58 -1.97 -10.11; Ni -2.53 -2.94 10.01; Ni 2.58 -2.94 10.00; Ni 2.48 1.83 -10.50; Si 0.90 -1.64 10.80; Ni -2.63 1.83 -10.50; Si 1.64 1.60 10.79; Si -1.58 -0.09 -11.22; Ni -0.06 -5.22 -10.12; Si -3.47 1.60 10.80; Ni 0.04 5.08 -10.50; Si -1.00 3.16 -11.22; Si -1.00 -3.34 -11.22; Si 3.53 -0.09 -11.22; Ni -0.05 -6.19 10.01; Si -1.64 -0.04 11.74; Si 0.90 4.85 10.79; Si -0.94 3.21 11.74; Si -0.94 -3.29 11.74; Si 3.47 -0.04 11.74; Si 0.86 1.63 -12.23; Si 1.66 -1.62 -12.23; Ni 0.03 1.28 12.51; Si -3.45 -1.62 -12.23; Ni 2.50 -1.97 12.51; Ni -2.61 -1.97 12.51; Ni -0.07 -1.42 12.90; Ni -0.02 -0.30 -13.18; Si 0.86 -4.87 -12.23; Ni -2.51 1.83 12.90; Ni 2.60 1.83 12.89; Ni 2.54 0.35 -13.18; Ni -2.57 0.35 -13.18; Ni -0.02 -2.90 -13.18; Ni 0.03 -5.22 12.51; Ni -0.02 3.60 -13.18; Si 1.55 -0.09 13.61; Ni 2.54 2.95 -13.18; Ni -2.57 2.95 -13.18; Ni -0.07 5.08 12.89; Si 0.97 3.16 13.61; Si 0.97 -3.34 13.61; Si -3.56 -0.09 13.61; Si -0.89 1.63 -14.13; Si -1.69 -1.62 -14.13; Ni -0.02 6.20 -13.18; Si 3.42 -1.62 -14.13; Si -0.89 -4.87 -14.13"}, "run_times": ["relaxations with the learned potential PET-MAD, which propose the guest's sites, 3 runs (96 to 160 atoms): 116 to 373 s each on 16 vCPUs (AMD EPYC, Intel Xeon).", "r²SCAN relaxation, 17 runs (96 to 161 atoms): 98 to 592 s each on 8 vCPUs (AMD EPYC, Intel Xeon).", "r²SCAN single point, with a search for lower electronic states, in the DFT code, 3 runs (96 to 97 atoms): 336 to 640 s each on 8 vCPUs (AMD EPYC).", "PBEsol stresses of the perfect crystal, for its lattice, in the DFT code (8 atoms): 54 s on 16 vCPUs (AMD EPYC).", "PBEsol single point, with a search for lower electronic states, in the DFT code, 2 runs (96 to 97 atoms): 244 to 295 s each on 8 vCPUs (AMD EPYC).", "RPBE stresses of the perfect crystal, for its lattice, in the DFT code (8 atoms): 49 s on 16 vCPUs (AMD EPYC).", "RPBE single point, with a search for lower electronic states, in the DFT code, 2 runs (96 to 97 atoms): 205 to 263 s each on 8 vCPUs (AMD EPYC).", "r²SCAN single point, with a search for lower electronic states, in the DFT code, 9 runs (160 to 161 atoms): 39 to 78 s each on one H200.", "PBEsol single point, with a search for lower electronic states, in the DFT code (161 atoms): 25 s on one H100.", "PBEsol single point, with a search for lower electronic states, in the DFT code, 3 runs (160 to 161 atoms): 21 to 28 s each on one H200.", "RPBE single point, with a search for lower electronic states, in the DFT code, 4 runs (160 to 161 atoms): 20 to 37 s each on one H200.", "r²SCAN relaxation, 2 runs (160 atoms): 13 to 15 s each on one H200.", "r²SCAN relaxation, 3 runs (161 atoms): 221 to 341 s each on 16 vCPUs (AMD EPYC, Intel Xeon)."]}